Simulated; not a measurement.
{"formula": "RbTaB2O6", "space_group": "Pmn2_1", "property": "orbital make-up of the electronic states", "method": {"name": "r²SCAN, with Löwdin's projections of the states", "program": "our DFT code", "known_error": "In our tests on 61 crystals, our DFT code and VASP agreed within 0.05 eV on a centre and 1 point on a share nine times in ten, but another choice of orbitals often changes a share by 10 to 60% of itself, and typically moves a centre by 0.1 eV, or by 0.3 for an early metal's d and 0.7 for a metal's p."}, "notes": ["Our DFT code projects the states on free atoms' orbitals, made orthogonal by Löwdin's method, and our own script averages over energy, so counts and shares are approximate.", "A shell's centre is the mean energy of the middle 80% of its filled states, over all its element's atoms, and its marks are the means around their 10% and 90% points. Its count includes its share of the bonds, so a formally empty shell has one too.", "What a shell has below the lowest energy that is counted, as in the 2s bands of N, O and F, is left out, so its count can be short.", "Energies are from the valence-band top, and states are counted down to −12 eV, or −17 for Rb 4p. A shell may have gaps between its marks, so its centre is a mean and needn't be a level. Weight in a distant band can pull a mark far out, and the centre too.", "The shares of the highest filled and the lowest empty state are means over any states that are degenerate with them. Those within 0.3 eV can differ, since a flatter band nearby can outweigh that state.", "The rest of the states lies in shells that aren't named, such as most elements' outer s, or in no orbital, as between the atoms. Most metals' empty p shells aren't projected on, so their neighbours' counts and shares take in part of that weight.", "These states are calculated without spin–orbit coupling, which would split Rb 4p and Ta 5d.", "The remaining notes are on the crystal's structure and ground state.", "In a wide-gap oxide of Ti, V, Nb, Ta, Mo or W, the gap in r²SCAN is typically 0 to 15% below the measured edge of absorption, by our tests."], "structure": {"cell": {"a": 7.492, "b": 3.905, "c": 9.556}, "sites": [["Rb", "2a", 0, 0.0475, 0], ["Ta", "2a", 0, 0.3527, 0.3947], ["B", "4b", 0.1652, 0.5158, 0.682], ["O", "2a", 0, 0.545, 0.7492], ["O", "2a", 0, 0.8788, 0.3956], ["O", "4b", 0.1813, 0.3945, 0.55], ["O", "4b", 0.1906, 0.3779, 0.2553]], "relaxed_in": "r²SCAN", "starting_structure": "a calculated one from the Materials Project"}, "values": {"filled_shells": {"Rb 4p": {"electrons_per_atom": 6.0, "centre_eV": -8.75, "lower_mark_eV": -8.9, "upper_mark_eV": -8.6}, "Ta 5d": {"electrons_per_atom": 2.4, "centre_eV": -3.64, "lower_mark_eV": -6.5, "upper_mark_eV": -1.6}, "B 2p": {"electrons_per_atom": 1.0, "centre_eV": -4.6, "lower_mark_eV": -7.1, "upper_mark_eV": -2.3}, "O 2p": {"electrons_per_atom": 4.9, "centre_eV": -2.66, "lower_mark_eV": -6.3, "upper_mark_eV": -0.5}}, "shares_within_0.3_eV_of_the_valence_band_top_percent": {"O 2p": 97, "Ta 5d": 1, "the rest": 1}, "shares_within_0.3_eV_of_the_conduction_band_bottom_percent": {"Ta 5d": 76, "B 2p": 13, "O 2p": 9, "the rest": 2}, "shares_of_the_highest_filled_state_percent": {"O 2p": 98, "Ta 5d": 1, "the rest": 1}, "shares_of_the_lowest_empty_state_percent": {"Ta 5d": 78, "B 2p": 15, "O 2p": 6, "the rest": 1}}, "ground_state": {"method": "r²SCAN", "program": "our DFT code", "energy_above_hull_meV_per_atom": 0, "magnetic_order": "none"}, "notes_on_the_results": {"notes": ["The highest energy at which Rb 4p holds most of the states is −8.51 eV, and the next band begins 0.50 eV above that."]}, "run_times": {"this_property": ["Our DFT code, r²SCAN single point with density of states (20 atoms, 84 k-points, 672-point k-mesh for the density of states): 52 s on 16 vCPUs (AMD EPYC)."]}}